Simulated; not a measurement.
{"formula": "Ba3Sc2F12", "space_group": "P4/mbm", "property": "lattice thermal conductivity", "of": {"temperature_K": 600}, "method": {"name": "the phonons' Boltzmann equation with three-phonon, four-phonon and isotope scattering, and wave-like tunnelling between branches, on forces from r²SCAN", "program": "The DFT code, phono3py 4.13 and FourPhonon 1.3, with our own scripts for the force constants", "known_error": "In our tests near 300 K, some in PBEsol, crystals that were too anharmonic for this method or had imaginary modes came out at 0.3 to 4 times the measured value."}, "notes": ["The crystal is taken as perfectly ordered, and any mixing of its elements on one kind of site, as in a solid solution, would usually lower the conductivity, and greatly if their masses differ widely.", "An element's sites are numbered in the order in which the structure lists them.", "Wavevectors q are in the reciprocal axes of the conventional cell.", "The remaining notes are on the crystal's structure and ground state.", "The gap of a halide in r²SCAN is typically 25 to 35% too narrow, by our tests."], "caution": "Some of these results are doubtful; see the notes after them.", "structure": {"cell": {"a": 9.49, "c": 5.575}, "sites": [["Ba", "2a", 0, 0, 0], ["Ba", "4h", 0.1792, 0.6792, 0.5], ["Sc", "4g", 0.3681, 0.8681, 0], ["F", "4f", 0, 0.5, 0.2177], ["F", "4g", 0.2124, 0.7124, 0], ["F", "16l", 0.0567, 0.2298, 0.2527]], "relaxed_in": "r²SCAN", "starting_structure": "a calculated one from the Materials Cloud three-dimensional crystals database, as copied in the data set Massive Atomic Diversity"}, "values": {"conductivity_W_per_m_K": null}, "ground_state": {"method": "r²SCAN", "program": "dft", "energy_above_hull_meV_per_atom": 0, "magnetic_order": "none"}, "notes_on_the_results": {"notes": ["The conductivity isn't settled, since at 600 K the calculated widths of its phonons are on average 9.4% of their frequencies, and we trust this perturbation theory only up to 8%. The fitted force constants give no imaginary phonon.", "The solution itself came to 1.23 W/(m K), as a mean over directions. That and the figures below may be far off, and count as no values. In our tests, crystals that were too anharmonic mostly came out at 0.4 to 0.9 times their measured conductivities, but CuI at 4 times. The force constants were fitted to the forces in 44 randomly displaced supercells, with Born charges found by perturbation theory with r²SCAN.", "By direction, the solution came to 1.20 W/(m K) in the plane of a and b, and 1.28 along c.", "The heat capacity is 2.71 MJ/(m³ K). In displacements as large as classical thermal motion's, the cubic forces are 25% of the harmonic ones. The strongest bonds set that figure, which says little of a loosely held atom. Over all the modes, most of which carry little heat, the phonons' widths are on average 9.4% of their frequencies. Four-phonon collisions make 14% of the scattering of those that carry the heat.", "Half of the heat is carried by phonons below 45 cm⁻¹, and nine tenths below 280, in a spectrum that reaches 537. Half is carried by free paths of over 6.4 nm, in modes that hold 0.78% of the heat capacity. Half is carried by phonons that are faster than 2.2 km/s, and half by those that live longer than 2.5 ps. These medians follow whichever modes still carry the heat, so more scattering can raise them.", "By frequency, in steps of 50 cm⁻¹ from zero, the shares of the heat are 56, 18, 7, 4, 3, 3, 2, 2 and 2%, with 3% above 450. By branch, counted from the lowest at each wavevector, the first 6 carry 20, 21, 18, 5, 2 and 1%, and the other 96 together 32%.", "These are the 8 modes with the largest shares of the heat on this mesh of 175 wavevectors, each with its number of equivalent wavevectors, its frequency, speed and lifetime, and their joint share: branch 3 at q = (1/5, 0, 0), ×4, 33 cm⁻¹, 4.3 km/s, 7.7 ps, 6.6%; branch 2 at q = (1/5, 0, 1/7), ×8, 29 cm⁻¹, 2.5 km/s, 9.3 ps, 5.5%; branch 1 at q = (1/5, 0, 0), ×4, 16 cm⁻¹, 2.2 km/s, 24 ps, 5.3%; branch 3 at q = (0, 0, 1/7), ×2, 42 cm⁻¹, 4.7 km/s, 5.6 ps, 3.7%; branch 1 at q = (1/5, 1/5, 1/7), ×8, 32 cm⁻¹, 2.2 km/s, 7.5 ps, 3.0%; branch 3 at q = (1/5, 1/5, 0), ×4, 43 cm⁻¹, 3.9 km/s, 4.6 ps, 3.0%; branch 1 at q = (1/5, 0, 1/7), ×8, 25 cm⁻¹, 2.1 km/s, 5.8 ps, 2.5%; branch 2 at q = (1/5, 1/5, 0), ×4, 28 cm⁻¹, 2.7 km/s, 7.7 ps, 2.3%. The modes nearest Γ also stand for the longer waves that the mesh misses, so their shares, and those of the lowest frequencies, depend on the mesh.", "It would be 9% higher without four-phonon scattering, the same with one isotope of each element, and the same by relaxation times. Tunnelling between modes gives 45% of it, or 0.55 W/(m K), which is left out of the shares of the heat above. Our own correction for the longest sound waves, which phono3py's mesh samples poorly, gives 9% of the conductivity. In grains of 100 nm, whose walls scatter every phonon, it is 1.15 W/(m K), or 93% as much. Of the heat in those grains, tunnelling aside, half is carried below 50 cm⁻¹ and nine tenths below 320, and the lowest three branches carry 55%. With the bulk crystal's tunnelling, the conductivity within such a grain is 1.12 W/(m K) along a, 1.12 along b and 1.21 along c. Tunnelling isn't calculated again for the mean values without four-phonon scattering, with one isotope of each element and in grains, but is held at 0.55 W/(m K).", "By the fitted force constants, the lowest optical mode at Γ is 47 cm⁻¹, moving the atoms mostly perpendicular to c, with 53% of its kinetic energy on F (28% on F2 and 25% on F3) and 43% on Ba (43% on Ba2); and the lowest mode of the waves that double the cell, at X, is 37 cm⁻¹, moving the atoms mostly perpendicular to c, with 58% of its kinetic energy on Ba (40% on Ba2 and 18% on Ba1), 31% on F (19% on F3) and 12% on Sc. Under 40 cm⁻¹ the fit can be off by tens of cm⁻¹, and can hide a weak instability.", "At 600 K its phonons are strongly damped. Heat then also shifts their frequencies, which is left out, and can change the value by a third or more.", "A separate calculation of its harmonic spectrum, by frozen waves, found no imaginary mode at its own wavevectors."]}, "run_times": {"this_property": ["Drawing of randomly displaced supercells: 3 s on 4 vCPUs (AMD EPYC).", "r²SCAN single point, 48 runs: from 12 s (102 atoms, 3 k-points) to 73 s (170 atoms, 4 k-points) on 16 vCPUs (AMD EPYC), summing to 21 min.", "r²SCAN DFPT permittivity and Born charges with their ground state (34 atoms, 16 k-points, further k-points of its own for the field's response): 18 s on 16 vCPUs (AMD EPYC).", "phono3py and FourPhonon, phonon Boltzmann transport with three-phonon scattering and randomly sampled four-phonon processes, after a fit of force constants to given forces (34 atoms, 175 three-phonon q-points): 4.4 min on 16 vCPUs (AMD EPYC).", "Together these used 6.8 vCPU-hours."]}}